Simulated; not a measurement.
{"formula": "BaFe2F7", "space_group": "P-1", "property": "magnetic ordering temperature, exchange couplings and magnons", "method": {"name": "r²SCAN+U (U = 2.5 eV on Fe) fit to collinear orders' energies, with a classical Monte Carlo", "program": "The DFT code and UppASD 6.0.2", "known_error": "On oxides and fluorides with a U it was mostly too low, and came within a quarter of the measured ordering temperature for 7 of 9 in our first test but only 1 of 11 in a second, where it gave 0.1 to 2 times the measured one, and it was far too high for a ferromagnetic iodide."}, "notes": ["These values belong to the calculated collinear order, which may well not be the real one, and another order would have others.", "The couplings are from the energies of collinear orders, with the relaxed crystal held. 25 runs were made, in cells of up to 40 atoms. The k-meshes have 40 to 75 points.", "The model leaves out anisotropy, which can hold a collinear order against a small gain.", "The Curie–Weiss temperature is much rougher than an ordering temperature, and can have the wrong sign where couplings compete.", "A coupling's neighbours are the number of such pairs that an atom of its first site has, on average.", "With a U the couplings and magnons may still be too strong. Classical spins order too low, which can hide that in the temperature.", "An element's sites are numbered as they come in the structure.", "The remaining notes are on the crystal's structure and ground state.", "In our tests on five chlorides and bromides, the gap in r²SCAN with a U was up to 1.5 eV too narrow. We have tested no fluoride, whose gap may be several eV too narrow.", "r²SCAN+U can choose the wrong magnetic order, or give one to a crystal that really has none.", "With a U, an order of the d orbitals can distort a crystal far more than it really does."], "caution": "Some of these results are doubtful; see the notes after them.", "structure": {"cell": {"a": 5.656, "b": 7.354, "c": 7.408, "alpha": 85.14, "beta": 69.86, "gamma": 68.84}, "sites": [["Ba", "2i", 0.2411, 0.1939, 0.331], ["Fe", "2i", 0.123, 0.7932, 0.0785], ["Fe", "2i", 0.3909, 0.4158, 0.7002], ["F", "2i", 0.01, 0.5811, 0.1699], ["F", "2i", 0.0263, 0.9135, 0.3209], ["F", "2i", 0.2167, 0.0344, 0.9637], ["F", "2i", 0.2416, 0.6961, 0.8099], ["F", "2i", 0.2579, 0.532, 0.4642], ["F", "2i", 0.4823, 0.1603, 0.5905], ["F", "2i", 0.4941, 0.6866, 0.0575]], "relaxed_in": "r²SCAN+U (U = 2.5 eV on Fe)", "starting_structure": "a calculated one from the Open Quantum Materials Database"}, "values": {"curie_temperature_K": null, "mean_field_temperature_K": null, "curie_weiss_temperature_K": -69, "model_keeps_the_order": false, "magnon_bandwidth_meV": null, "mean_spins_with_what_they_induce_μB": {"Fe2": 4.0, "Fe1": 5.0}, "chief_couplings": [{"pair": "Fe2–Fe2", "distance_Å": 3.13, "neighbours": 1, "spins": "parallel", "J_meV": 1.6}, {"pair": "Fe1–Fe1", "distance_Å": 3.16, "neighbours": 1, "spins": "parallel", "J_meV": -2.4}, {"pair": "Fe1–Fe1", "distance_Å": 5.84, "neighbours": 1, "spins": "parallel", "J_meV": -0.31}, {"pair": "Fe2–Fe1", "distance_Å": 3.5, "neighbours": 1, "spins": "opposed", "J_meV": -2.3}, {"pair": "Fe2–Fe1", "distance_Å": 3.61, "neighbours": 1, "spins": "opposed", "J_meV": -4.5}, {"pair": "Fe2–Fe1", "distance_Å": 3.63, "neighbours": 1, "spins": "opposed", "J_meV": -10.7}, {"pair": "Fe2–Fe1", "distance_Å": 5.55, "neighbours": 1, "spins": "opposed", "J_meV": 0.22}]}, "ground_state": {"method": "r²SCAN+U", "program": "dft", "energy_above_hull_meV_per_atom": 7, "magnetic_order": "ferrimagnetic", "kind_of_order_is_decided_in_this_method": false}, "notes_on_the_results": {"notes": ["They are fitted to E = −Σ J e·e over pairs of unit vectors, so a positive J favours parallel spins. There are 16 couplings, out to 5.8 Å, which take in those of longer bonds. Of the couplings, 9 are too small to tell from none, and taken as none. The fit misses the energies by 0.14 meV per spin, where those energies span 18 meV per spin. With only 7 of the couplings it misses by 0.18, so the others may be standing in for something else, and the results are rough. One of the orders lies 0.63 meV per spin below the calculated order.", "All of one atom's couplings add up to: Fe2 +18.8, Fe1 +14.6 meV. In such a sum each counts as positive where it favours this order. In the model, parallel spins lie 17 meV per spin above this order, with the structure held.", "Cooled in UppASD, the model ends in another collinear order, 1.3 meV per spin below this order. That gain is 13.7% of the cooled state's energy. In that state the Fe1–Fe1 pairs at 3.16 Å that are parallel in this order have a mean cosine of −1.00, and the Fe1–Fe1 pairs at 5.84 Å that are parallel in this order have a mean cosine of −1.00.", "In a classical Monte Carlo (UppASD) the cooled state orders at 29 K, against 75 K in mean field. Since that state isn't the collinear order that was calculated, neither of its temperatures is given as a value. In a ferrimagnet the Curie–Weiss temperature describes only the susceptibility far above the transition, and says little about the transition itself.", "With the same couplings, quantum spins that all had one S would have mean-field and Curie–Weiss temperatures (S + 1)/S times as large as these classical ones. But the model's moments differ in size, and if the real spins do too, no such factor holds.", "The remaining notes are on the crystal's structure and ground state.", "The crystal's relaxation began in space group C2/c with 20 atoms in the primitive cell, and didn't keep that symmetry.", "Started from a learned potential's guess instead, DFT relaxes the crystal into another form, with space group C2 and 13.41 Å³ per atom, which is 5 meV per atom lower.", "The crystal lies 7 meV per atom above another structure of this formula, one from the Materials Project in space group P2_1/c."]}, "run_times": {"this_property": ["r²SCAN+U single point, 25 runs (spin-polarised): from 23 s (20 atoms, 75 k-points) to 1.9 min (40 atoms, 45 k-points) on 16 vCPUs (AMD EPYC), summing to 20 min.", "UppASD, classical Heisenberg Monte Carlo temperature scan with the model's ground state (4 spins and 11 couplings per cell, supercells of some thousands of spins): 36 s on 16 vCPUs (Intel Xeon).", "Together these used 5.5 vCPU-hours."]}}